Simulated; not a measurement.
{"formula": "PdSe2", "space_group": "P2_1/c", "property": "point defect", "of": {"defect": "As on Se's site"}, "method": {"name": "DD-RSH-CAM supercell at one k-point, with the atoms held where r²SCAN+rVV10 left them after a search in PBEsol, and corrected for its size", "program": "VASP 6.6.1, with our DFT code for the band gap and the permittivities, and pydefect 0.10.1 for the correction", "known_error": "Four deep acceptors' levels were 0.4 to 1.2 eV deeper than measured."}, "notes": ["Charges from +1 to −1 were calculated, in a supercell of 48 atoms whose images lie 10.1 Å apart. There, at one mean-value k-point, away from Γ, VASP relaxed nine defect structures with PBEsol, and then, with r²SCAN+rVV10, the best at each charge that the defect held. A relaxation stops, often at its first step in the second functional, once it is predicted to gain under 4 meV more in the first or 8 meV in the second, and that gain is counted. One that runs out of steps may have up to 50 meV left. The size correction (after Kumagai and Oba) uses a static permittivity of 9.0 to 18.1 by axis.", "VASP then ran DD-RSH-CAM on three of the defect's structures and on the perfect cell, with the atoms held. Those are the states that were stable in r²SCAN or might become so, and the hybrid hasn't tested any other charge. The valence-band top is the perfect cell's highest level, moved by r²SCAN's step from its k-point to the true top, and the gap of 1.1 eV is DD-RSH-CAM's by our DFT code. DD-RSH-CAM's share of exact exchange falls from 100% at short range to 7% at long range, which is the inverse of the crystal's electronic permittivity, and is half way between at 0.4 Å. Where a band edge is made of d levels whose shell isn't full, DD-RSH-CAM's gap can be far too wide: by 1 to 3 eV in the monoxides from MnO to NiO (Liu et al., 2020, J. Phys.: Condens. Matter 32, 015502). In our tests it is 0.7 eV too wide in TiO₂, whose shell is empty, and in LiCoO₂, whose cobalt has no moment, it is 6.5 eV where HSE06 gives 4.2.", "This method has missed carriers that trap themselves on low-spin Co in its oxides, so it may miss one on Pd here, and a level near a band edge may in truth be deeper.", "Only the nearest neighbours are listed, so longer bonds may be left out."], "caution": "Some of these results are doubtful; see the notes after them.", "structure": {"cell": {"a": 4.176, "b": 5.723, "c": 5.88, "beta": 110.62}, "sites": [["Pd", "2a", 0, 0, 0], ["Se", "4e", 0.191, 0.1098, 0.6658]], "relaxed_in": "r²SCAN+rVV10", "starting_structure": "a calculated one from the Alexandria database"}, "values": {"host_band_gap_eV": 1.07, "stable_charges": [1, 0, -1], "transition_levels": [{"charges": "+1/0", "above_valence_band_eV": 0.07, "below_conduction_band_eV": 1.0}, {"charges": "0/-1", "above_valence_band_eV": 0.42, "below_conduction_band_eV": 0.65}]}, "ground_state": {"method": "r²SCAN+rVV10", "program": "our DFT code", "energy_above_hull_meV_per_atom": 10, "magnetic_order": "none"}, "notes_on_the_results": {"notes": ["As the Fermi level rises through the gap, the defect's charge goes from +1 to 0, then −1. (+1/0) lies 0.07 eV above the valence-band top and 1.00 eV below the conduction-band bottom. (0/−1) lies 0.42 eV above the valence-band top and 0.65 eV below the conduction-band bottom.", "Counting from the valence-band top, the study from r²SCAN+rVV10's energies, in HSE06's gap of 1.0 eV, has (+1/0) at 0.23 eV; (0/−1) at 0.52 eV. That puts (+1/0) 0.81 eV and (0/−1) 0.52 eV below HSE06's conduction-band bottom. Not all of that study's levels are settled.", "At a charge of −1, it has 1 Se at 2.43 Å and 2 Pd at 2.45 to 2.48 Å, where Se had 1 Se at 2.40 Å and 2 Pd at 2.45 Å. At a charge of 0, with one unpaired electron and 42% of the atoms' spin on one As and one Pd, it has 3 Pd at 2.40 to 2.83 Å and 1 Se at 2.41 Å, where Se had 1 Se at 2.40 Å and 2 Pd at 2.45 Å. At a charge of +1, it has 1 Se at 2.36 Å and 3 Pd at 2.38 to 2.70 Å, where Se had 1 Se at 2.40 Å and 2 Pd at 2.45 Å, and lies 0.3 Å off the site.", "The level (+1/0) lies so near the valence-band top that the charge +1 may not be stable.", "The remaining notes are on the crystal's structure and ground state.", "The crystal lies 10 meV per atom above another structure of this formula, one built by analogy with a form of PtSe₂, in space group P-3m1.", "In r²SCAN+rVV10, a gap as narrow as this crystal's is often half the real one, or less."]}, "run_times": {"this_property": ["Our DFT code, r²SCAN DFPT permittivity and Born charges with their ground state (6 atoms, 320 k-points, further k-points of its own for the field's response): 47 s on 16 vCPUs (AMD EPYC).", "Our DFT code, RPA@r²SCAN dielectric matrix at one q-point with its ground state (6 atoms, 4 k-points, 1,181 empty bands, 150 eV screening cutoff): 15 s on 16 vCPUs (Intel Xeon).", "Our DFT code, DD-RSH-CAM single point (6 atoms, 126 k-points): 56 s on 16 vCPUs (Intel Xeon).", "Our DFT code, DD-RSH-CAM's screened stand-in single point with band energies (6 atoms, 126 k-points, bands at 8 k-points): 2.3 min on 16 vCPUs (Intel Xeon).", "Our DFT code, r²SCAN single point, 2 runs (6 atoms): 7 s (72 k-points) and 16 s (320 k-points) on 4 vCPUs (AMD EPYC).", "Our DFT code, r²SCAN single point with band energies (6 atoms, 162 k-points, bands at 277 k-points): 10 s on 16 vCPUs (AMD EPYC).", "Our DFT code, r²SCAN single point with band energies, 2 runs (6 atoms, 162 k-points): 10 s (bands at 15 k-points) and 12 s (bands at 44 k-points) on 4 vCPUs (AMD EPYC).", "Our DFT code, HSE06 single point with band energies (6 atoms, 126 k-points, bands at 8 k-points): 2.4 min on 16 vCPUs (Intel Xeon).", "Our DFT code, r²SCAN single point with band energies (6 atoms, 160 k-points, bands at 4 k-points): 16 s on 4 vCPUs (Intel Xeon).", "Our DFT code, r²SCAN DFPT Γ-point phonons, permittivity and Born charges with their ground state (6 atoms, 320 k-points, further k-points of its own for the field's response): 1.8 min on 16 vCPUs (Intel Xeon).", "pydefect, finite-size charge corrections, 10 runs: 2 to 3 s each on 4 vCPUs, summing to 25 s.", "Its runs, timed or not, include those on the perfect crystal, and the semilocal search for the defect's structures."]}}